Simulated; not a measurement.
{"formula": "Sr2ZnAs2", "space_group": "Cmc2_1", "property": "Pockels effect", "method": {"name": "r²SCAN perturbation theory for χ⁽²⁾, the Raman tensors and the Born charges, and r²SCAN+rVV10 finite displacements for the vibrations at Γ, in a clamped cell at 0 K and at low optical frequency", "program": "The DFT code, with our own scripts for combining those by Veithen, Gonze and Ghosez's formula", "known_error": "In our tests on three crystals whose gaps in r²SCAN are under 1.5 eV, CdSe's r was 0.9 times the measured one, GaAs's 1.4 times, and CuCl's had the wrong sign."}, "notes": ["r is in Voigt's notation, with x, y and z along a, b and c. Symmetry gives the entries that aren't listed, and all change sign in the inverted crystal.", "Each largest value is over all polarisations of the light and directions of the field. The field's sense, which isn't given, is the one that makes r positive, and its parts' signs follow that.", "A field E changes the refractive index n by −n³rE/2.", "A direction in square brackets is a lattice vector's."], "caution": "The crystal's structure or ground state is in some doubt; see the notes after the results.", "values": {"largest_r_pm_per_V": 0.97, "largest_n3r_pm_per_V": 26.0, "largest_n3r_over_the_permittivity_along_the_field_pm_per_V": 1.54, "of_the_largest_r": {"light_polarised": "at θ = 44° from z and φ = 90° from x", "field": "along [0 1 −1]", "electrons_part_pm_per_V": 0.72, "ions_part_pm_per_V": 0.24, "clamped_permittivity_along_the_field": 17.0, "vibrations_that_give_most": [{"frequency_cm-1": 135, "part_pm_per_V": 0.67, "kinetic_energy": "54% on Sr and 44% on As"}, {"frequency_cm-1": 162, "part_pm_per_V": -0.41, "kinetic_energy": "53% on As and 37% on Sr"}, {"frequency_cm-1": 99, "part_pm_per_V": 0.24, "kinetic_energy": "78% on Sr and 17% on As"}]}, "of_the_largest_n3r_over_the_permittivity": {"light_polarised": "at θ = 54° from z and φ = 0° from x", "field": "at θ = 47° from z and φ = 0° from x", "refractive_index": 3.032, "r_pm_per_V": 0.88, "electrons_part_pm_per_V": 0.87, "ions_part_pm_per_V": 0.01, "clamped_permittivity_along_the_field": 16.0, "vibrations_that_give_most": [{"frequency_cm-1": 99, "part_pm_per_V": 0.36, "kinetic_energy": "78% on Sr and 17% on As"}, {"frequency_cm-1": 162, "part_pm_per_V": -0.3, "kinetic_energy": "53% on As and 37% on Sr"}]}, "r_pm_per_V": {"r42": -0.88, "r13": 0.84, "r51": 0.58, "r33": 0.44, "r23": 0.35}, "electrons_parts_pm_per_V": {"r42": -0.5, "r13": 0.4, "r51": 0.4, "r33": 1.78, "r23": -0.52}, "ions_parts_pm_per_V": {"r42": -0.38, "r13": 0.44, "r51": 0.18, "r33": -1.33, "r23": 0.87}, "refractive_indices_for_light_polarised": {"along a": 3.035, "along b": 2.967, "along c": 3.025}}, "structure": {"cell": {"a": 4.323, "b": 16.443, "c": 7.539}, "sites": [["Sr", "4a", 0, 0.0326, 0], ["Sr", "4a", 0, 0.2065, 0.3288], ["Zn", "4a", 0, 0.4075, 0.1462], ["As", "4a", 0, 0.1659, 0.7259], ["As", "4a", 0, 0.4372, 0.7949]], "relaxed_in": "r²SCAN+rVV10", "starting_structure": "a calculated one from the Open Quantum Materials Database"}, "ground_state": {"method": "r²SCAN+rVV10", "program": "dft", "energy_above_hull_meV_per_atom": 5, "magnetic_order": "none"}, "notes_on_the_results": {"notes": ["The electrons' response keeps r²SCAN's own gap, which is about 0.9 eV on its k-mesh, though a mesh can miss the band edges. The cell is clamped, as above its acoustic resonances, so the part that a piezoelectric strain adds is left out.", "The product n³r is largest for about the same light and field as r.", "The remaining notes are on the crystal's structure and ground state.", "The crystal lies 5 meV per atom above another structure of this formula, one built by analogy with a form of Ba₂ZnAs₂, in space group Ibam.", "At its size, the gap in r²SCAN+rVV10 is typically 20 to 40% too narrow, by our tests, and can be under half the real one."]}, "run_times": {"this_property": ["r²SCAN DFPT Raman tensors and χ⁽²⁾ with their ground state (10 atoms, 108 k-points, 600-point k-mesh for the density and further k-points of its own for the field's response): 14 min on 16 vCPUs (AMD EPYC).", "r²SCAN+rVV10 finite-difference Γ-point phonons with their ground state (10 atoms, 80 k-points): 73 s on 16 vCPUs (AMD EPYC).", "r²SCAN DFPT permittivity and Born charges with their ground state (10 atoms, 80 k-points, 270-point k-mesh for the density and further k-points of its own for the field's response): 2.1 min on 16 vCPUs (AMD EPYC).", "Together these used 4.7 vCPU-hours."]}}